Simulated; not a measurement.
{"title": "the first reaction of H• near the Si–Si back bond of (*Si)₂SiH₂, on Si(100)-(2×1), with one H on each dimer atom (after 1 H₂)", "sort": "an etchant's first reaction at a bond", "process": "chemical etching, by neutral molecules or atoms in a vacuum, with no ions, light or solvent", "equation": "the surface + H(g) → H (on its neighbour Si41), with none of the surface's bonds parted", "notation": "A star marks an atom that is bound to the rest of the solid, a dot a dangling bond, and (g) one molecule or atom in the gas.", "surface": "Si(100)-(2×1), with one H on each dimer atom. The surface had already been through (*Si)₂(*SiH)SiH + H₂(g) → (*Si)₂SiH₂ + *SiH₂. Each earlier step gave the lowest such product that a search found, whatever its barrier.", "molecules": ["H, hydrogen atom"], "method": {"slab": "The slab was cut from the bulk crystal, with 7 atomic layers and an H-capped back. The lowest 2 layers and their H are held. For this record DFT relaxed all but the 32 held atoms of the slab's 82 (Si₅₆H₂₆), in a periodic cell of 10.87 by 10.87 Å at 90° (1.18 nm²) that is 25 Å high.", "dft": "Plane-wave PAW DFT in our DFT code, with a cutoff of 510 eV (around which the plane waves fade out), a 2×2 mesh of k-points shifted from Γ by 0.5 and 0.5 of a step, Gaussian smearing of 0.01 eV and a dipole correction. Each gas is one molecule in a box, at the same cutoff. Structures were converged on r²SCAN+rVV10's own forces, to 0.03 eV/Å unless a doubt says otherwise, by our optimiser, in which a learned potential only chooses the next point. Each energy is then a single point with a search for lower electronic states, magnetic ones included. The values in HSE06-D3(BJ), rev-vdW-DF2 and RPBE are such single points on r²SCAN+rVV10's structures, and not those methods' own minima or saddles. RPBE has no dispersion term, so can put a state that dispersion binds, as it does a large adsorbed molecule, far too high. VASP 6.6.1 repeated r²SCAN+rVV10's single points, with its own PAW datasets and a cutoff of 600 eV.", "search": "Paths were searched with the potential PET-MAD (PET-MAD-S 1.6, learned from r²SCAN without spin), with D3(BJ) added. From 3 choices of reacting atoms it relaxed 80 poses with the bonds half made, tried to climb from 5 of them to saddles, and drove the bonds from 10 other starts, and found 7 paths, repeats included. The choices were of these sorts: at the reacting atom; at its neighbour. One of the lowest paths was then tried in DFT. A lower path, or another reaction altogether, may exist. Any barrier between the gas and the path's start wasn't searched for in DFT. Beside those counts, a second search from 27 new starts, with another learned potential, offered DFT no further path. Paths that begin after some other reaction were refused.", "zero_point_terms": "They are harmonic, from the vibrations of 9 atoms at and around the reacting bonds, with all the others held.", "warnings": "The optimiser's points go through the program's interface for dynamics, which can warn of a trajectory's energy whenever the search jumps to an unrelated structure. A real change of electronic state at a given structure shows against its single point, and is then listed as a doubt."}, "known_errors": ["For five abstractions of H from silanes and germane by H or Br atoms in the gas, whose measured activation energies are 0.03 to 0.22 eV, r²SCAN+rVV10 and HSE06-D3(BJ) gave no barrier, and CCSD(T) on r²SCAN+rVV10's paths was 67% too low, so all missed our mark. The highest step of one atom's removal didn't predict the measured activation energies of eight whole etches of Si and SiO₂, and missed our mark. Three of those, all by halogens or their atoms, had a stage for which no path to a stable product was found, and the other five were off by 0.8 eV on average (about 80%).", "In a random 44 steps with a whole barrier, a harder search from another seed moved that by a mean 0.04 eV (3%), and lowered no highest saddle by over 0.05 eV, but in two it found only a barrier 0.3 or 0.5 eV (5 or 48%) higher. Of eight with a partial or stray path, it lowered one by 1.05 eV (75% of those barriers' mean). Of 11 with no barrier, it gave a saddle in one. ", "Energies are electronic ones, extrapolated to no smearing, with no zero-point, thermal or entropy terms and no spin–orbit coupling. They hold for this slab and coverage, and the slab's size wasn't varied for this case.", "A surface that earlier steps prepared may not be in its lowest form. ", "Only this bond was searched, so the etchant may react more easily at another. "], "doubts": ["Semilocal DFT spreads an unpaired electron too widely, which usually lowers a radical's barriers, and can remove them.", "This is the flat monohydride, whereas a wafer that was last cleaned in HF is rougher and richer in H."], "reacting_bonds": {"mechanism_searched": "A search for the cleavage of just this bond found no path from the whole etchant and surface. So this one asked only for the radical's binding to either of its atoms, and the equation tells what followed. A further try then did find a path for that cleavage, which has a record of its own.", "how_the_search_began": "at its neighbour", "bonds_to_form": ["Si41–H83"]}, "outcome": "No barrier was found along this path. DFT followed it downhill to the reacted state. It starts 0.08 eV below the reactants apart, with the gas's nearest atom 2.4 Å from one of the surface's.", "values": [{"quantity": "barrier from the path's start to its end", "definition": "No saddle was found, in r²SCAN+rVV10. The other methods didn't test that.", "eV": {"r²SCAN+rVV10": 0.0}}, {"quantity": "reaction energy", "definition": "The energy of the path's end less that of the reactants apart. It's negative where the step releases energy. The product is the minimum in which this path ends, and may not be the lowest.", "eV": {"r²SCAN+rVV10": -0.81, "HSE06-D3(BJ)": -0.65, "rev-vdW-DF2": -0.94, "RPBE": -0.68, "r²SCAN+rVV10 in VASP": -0.8}, "agreement": "The slab's 3 methods with dispersion agree on the sign, and span 0.29 eV, or 36% of r²SCAN+rVV10's value. RPBE, without dispersion, has the same sign as r²SCAN+rVV10.", "zero_point_term_to_add_eV": {"r²SCAN+rVV10": 0.15}}], "states": {"about": "All of these are r²SCAN+rVV10's, unless a key names another method. An atom's number is its place in the cell, and a bonded neighbour is any atom within about 1.3 times the sum of the covalent radii, which at a saddle can be a mere contact. Energies count from the surface before the step, with any arriving gas far away. Stiff vibrations are the harmonic ones above 1300 cm⁻¹, of the atoms around the reacting bonds alone. Bader's charges are left out where their basins were doubtful, and on a slab with covalent bonds between like atoms, where their signs can mislead. Löwdin's are on another scale, and are too positive by the electrons that their orbitals miss, as their mean shows. Atoms' moments are Hirshfeld's. A slab's gap and edges are those of the whole thin slab at its k-points, surface states and underside included, so they aren't the material's own. Those points omit Γ, so they can overstate even the slab's gap, and serve only to compare states. The dipole is the whole cell's, and is positive where its positive end is on top.", "in_order": [{"state": "the surface before the step", "is": "a minimum", "stiff_vibrations_per_cm": [2159, 2162, 2201], "bonded_neighbours_Å": {"Si41": "Si49 2.35, Si37 2.35, Si50 2.36, Si34 2.37"}, "loewdin_charges_e": {"Si41": 0.01, "mean of all atoms": 0.04}, "gap_eV": {"r²SCAN+rVV10": 1.74, "HSE06-D3(BJ)": 2.17}, "band_edges_from_the_vacuum_eV": {"r²SCAN+rVV10": {"highest_filled": -5.25, "lowest_empty": -3.51}, "HSE06-D3(BJ)": {"highest_filled": -5.49, "lowest_empty": -3.32}}, "dipole_e_Å": 0.04}, {"state": "the arriving gas", "is": "an atom of H", "bonded_neighbours_Å": {"H83": "none"}, "loewdin_charges_e": {"H83": 0.0, "mean of all atoms": 0.0}, "moments_muB": {"molecule": 1.0, "H83": 1.0}}, {"state": "the path's start", "is": "no minimum, but the point from which DFT's free relaxation began, as the potential's search placed it", "energy_eV": -0.08, "lengths_Å": {"Si41–H83": 3.91}}, {"state": "the path's end", "is": "a minimum", "energy_eV": -0.81, "lengths_Å": {"Si41–H83": 1.57}, "stiff_vibrations_per_cm": [1706, 2158, 2165, 2199], "bonded_neighbours_Å": {"Si41": "H83 1.57, Si49 2.36, Si34 2.39, Si50 2.40, Si37 2.64", "H83": "Si41 1.57"}, "loewdin_charges_e": {"Si41": 0.02, "H83": -0.06, "mean of all atoms": 0.04}, "moments_muB": {"cell": 1.0, "Si37": 0.24, "H83": 0.14, "Si50": 0.12}, "gap_eV": {"r²SCAN+rVV10": 0.55, "HSE06-D3(BJ)": 0.87}, "dipole_e_Å": 0.0}]}, "structures": {"about": "Positions in Å of the reacting groups and the atoms that hold them, with the vacuum along +z. The minima and saddles are r²SCAN+rVV10's. The slab is periodic in its plane, so two bonded atoms may be printed a cell apart.", "the path's start": "Si34 2.73 8.18 12.45; Si37 5.39 5.40 12.30; Si41 4.12 6.76 13.74; Si49 2.61 5.54 15.07; Si50 5.95 7.65 14.95; H83 3.36 8.03 17.36", "the path's end": "Si34 2.70 8.18 12.41; Si37 5.38 5.46 12.36; Si41 4.01 6.98 14.02; Si49 2.56 5.49 15.13; Si50 6.11 7.59 15.01; H83 3.63 8.16 14.97"}, "run_times": ["search for the lowest product with the learned potential PET-MAD and D3(BJ), 2 runs (82 to 83 atoms): 166 to 308 s each on 16 vCPUs (AMD EPYC, Intel Xeon).", "r²SCAN+rVV10 relaxation in our DFT code, with the learned potential PET-MAD choosing the steps, 8 runs (80 to 83 atoms): 22 to 613 s each on 16 vCPUs (AMD EPYC, Intel Xeon).", "r²SCAN+rVV10 single point in our DFT code, with a search for lower electronic states, 12 runs (80 to 83 atoms): 38 to 329 s each on 16 vCPUs (AMD EPYC, Intel Xeon).", "r²SCAN+rVV10 relaxation of a molecule in our DFT code, with the learned potential PET-MAD choosing the steps, 2 runs (1 to 2 atoms): 10 to 36 s each on 8 vCPUs (AMD EPYC).", "r²SCAN+rVV10 single point of a molecule in our DFT code, with a search for lower electronic states, 2 runs (1 to 2 atoms): 17 to 39 s each on 8 vCPUs (AMD EPYC).", "relaxations with the learned potential PET-MAD and D3(BJ) (82 atoms): 125 s on 8 vCPUs (AMD EPYC).", "search for the step's paths with the learned potential PET-MAD and D3(BJ), 2 runs (83 atoms): 200 to 2,372 s each on 16 vCPUs (AMD EPYC).", "starts for a second search with the learned potential PET-MAD and D3(BJ), 2 runs (83 atoms): 134 to 177 s each on 8 vCPUs (AMD EPYC).", "searches for saddles and their ends with a learned potential, and not DFT, 2 runs (83 atoms): 68 to 109 s each on one shared H100.", "r²SCAN+rVV10 search for saddles and their ends in our DFT code, with the learned potential PET-MAD choosing the steps, 2 runs (83 atoms): 427 to 2,307 s each on 16 vCPUs (AMD EPYC).", "rev-vdW-DF2 single point of a molecule in our DFT code, with a search for lower electronic states (1 atoms): 11 s on 8 vCPUs (AMD EPYC).", "RPBE single point of a molecule in our DFT code, with a search for lower electronic states (1 atoms): 8 s on 8 vCPUs (AMD EPYC).", "HSE06-D3(BJ) single point of a molecule in our DFT code, with a search for lower electronic states (1 atoms): 8 s on 8 vCPUs (AMD EPYC).", "rev-vdW-DF2 single point in our DFT code, with a search for lower electronic states, 4 runs (82 to 83 atoms): 37 to 98 s each on 16 vCPUs (AMD EPYC, Intel Xeon).", "RPBE single point in our DFT code, with a search for lower electronic states, 4 runs (82 to 83 atoms): 43 to 74 s each on 16 vCPUs (AMD EPYC, Intel Xeon).", "HSE06-D3(BJ) single point in our DFT code, with a search for lower electronic states, 3 runs (82 to 83 atoms): 12 to 17 s each on one H200.", "r²SCAN+rVV10 force constants by finite differences in our DFT code, 5 runs (82 to 83 atoms): 230 to 1,058 s each on 16 vCPUs (AMD EPYC, Intel Xeon).", "r²SCAN+rVV10 force constants by finite differences in our DFT code (1 atoms): 29 s on 8 vCPUs (AMD EPYC).", "search for open lines to the bond with the learned potential PET-MAD and D3(BJ) (83 atoms): 397 s on 16 vCPUs (Intel Xeon).", "r²SCAN+rVV10 search for a direct attack in our DFT code, with the learned potential PET-MAD choosing the steps, 5 runs (83 atoms): 306 to 1,027 s each on 16 vCPUs (AMD EPYC, Intel Xeon).", "first guesses at the step's saddles with the learned potential PET-MAD and D3(BJ) (83 atoms): 209 s on 16 vCPUs (AMD EPYC).", "relaxations with a learned potential, and not DFT (83 atoms): 17 s on one shared H100.", "checks of the proposed structures with the learned potential PET-MAD and D3(BJ) (83 atoms): 17 s on 8 vCPUs (AMD EPYC).", "search for an intact product with the learned potential PET-MAD and D3(BJ) (83 atoms): 352 s on 16 vCPUs (AMD EPYC).", "HSE06-D3(BJ) single point in our DFT code, with a search for lower electronic states (83 atoms): 342 s on 16 vCPUs (Intel Xeon).", "single points of a molecule or a capped cluster in HSE06-D3(BJ), ωB97M-V, r²SCAN+rVV10, in a triple-zeta basis, in our DFT code, 3 runs (1 to 21 atoms): 4 to 43 s each on 8 vCPUs (AMD EPYC, Intel Xeon).", "CCSD(T) of a molecule or a capped cluster in a triple-zeta basis, with MP2 in a quadruple-zeta one, in our DFT code, 2 runs (20 to 21 atoms): 79 to 525 s each on 16 vCPUs (AMD EPYC, Intel Xeon).", "CCSD(T) of a molecule or a capped cluster in a triple-zeta basis, with MP2 in a quadruple-zeta one, in our DFT code (1 atoms): 3 s on 8 vCPUs (AMD EPYC)."]}